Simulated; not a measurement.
{"formula": "Hf2TiCo2Si3", "space_group": "Cmcm", "property": "relaxed structure and formation energy", "method": {"name": "r²SCAN", "program": "dft", "known_error": "On magnetic metals in our tests, it missed measured formation enthalpies by 0.08 eV per atom and volumes by 2% on average. Its competing phases and elements may have used any of our builds. Put on one zero, their energies agreed within 0.13 meV per atom in nine of ten, but about one magnetic run in fifty ended in another state."}, "notes": ["A learned potential took the relaxation's first steps, and DFT finished it. No distortion of lower symmetry was looked for, except any that an order of spins or orbitals brings, so the crystal may be unstable against one.", "The values with spin–orbit coupling rest on a further run, with no atom moved and the spins started along c. All the others leave it out.", "The hull is built from a list of measured and predicted phases of these elements, in the same method. Most of those were relaxed by a learned potential and then loosely by DFT, which in a few left the potential's cell as it was.", "In our tests the cohesive energies of 22 transition metals missed by 0.4 eV per atom on average, and a compound carries its elements' errors in proportion.", "The states at the Fermi level are averaged over about 0.1 eV.", "A label such as Si1 counts that element's sites, in the structure's order.", "Our list of phases has no other structure of this formula, so none was compared.", "r²SCAN puts the magnetic metals Cr, Fe and Co too low in energy beside many of their compounds, so one that has been made can seem unstable, most of all where that element is among its competing phases. In our tests, the formation energies of CoSb, Co₂P, Zr₂Co, HfCo₂, FeGe, FeSi and Cr₃Si lay about 0.1 to 0.2 eV per atom above measured ones, but those of Pt's alloys with Cr or Fe (CrPt₃, FePt, FePt₃ and Fe₃Pt) lay about as far below.", "r²SCAN can give a metal moments that are too large, or that the real one lacks, and can choose the wrong order."], "caution": "Some of these results are doubtful; see the notes after them.", "values": {"formation_energy_eV_per_atom": -0.791, "energy_above_hull_meV_per_atom": 23, "cohesive_energy_eV_per_atom": 5.9, "band_gap_eV": 0.0, "states_at_fermi_level_per_eV_per_atom": 0.57, "unenhanced_sommerfeld_coefficient_mJ_per_K2_per_mol_of_atoms": 1.35, "density_g_per_cm3": 8.65, "volume_Å3_per_atom": 14.57, "magnetic_order": "antiferromagnetic", "kind_of_order_is_decided_in_this_method": false, "net_moment_μB_per_formula_unit": 0.0, "formation_energy_with_spin_orbit_eV_per_atom": -0.791, "band_gap_with_spin_orbit_eV": 0.0, "states_at_fermi_level_with_spin_orbit_per_eV_per_atom": 0.57, "dimensions_of_bonding": 3, "is_polar": false, "nearest_neighbours_Å": {"Co–Si": 2.23, "Ti–Si": 2.57, "Hf–Si": 2.7}, "neighbours": {"Hf": "7 Si at 2.70 to 3.16 Å, 4 Co (2 at 2.80, 1 at 2.84 and 1 at 2.90 Å), 3 Ti (2 at 3.24 and 1 at 3.27 Å) and 2 Hf at 3.31 Å", "Ti": "5 Si (2 at 2.57, 2 at 2.68 and 1 at 2.97 Å), 4 Co at 2.98 Å and 6 Hf (4 at 3.24 and 2 at 3.27 Å)", "Co": "4 Si (2 at 2.23, 1 at 2.29 and 1 at 2.36 Å), 4 Hf (2 at 2.80, 1 at 2.84 and 1 at 2.90 Å), 2 Co at 2.86 Å and 2 Ti at 2.98 Å", "Si1": "2 Co at 2.36 Å (128° apart), 3 Ti (2 at 2.68 and 1 at 2.97 Å) and 4 Hf at 2.70 Å", "Si2": "3 Co (2 at 2.23 and 1 at 2.29 Å), 1 Si at 2.44 Å, 1 Ti at 2.57 Å and 5 Hf (2 at 2.80, 2 at 2.82 and 1 at 3.16 Å)"}, "shortest_distances_of_other_pairs_Å": {"Ti–Ti": 3.83}, "lowest_mixture_of_other_formulas": [{"formula": "HfCoSi", "space_group": "Pnma", "share_of_atoms": 0.6, "formation_energy_eV_per_atom": -0.804, "structure_is_from": "the Materials Project"}, {"formula": "Hf2Ti3Si4", "space_group": "P2_1/c", "share_of_atoms": 0.225, "formation_energy_eV_per_atom": -0.911, "structure_is_from": "Alexandria"}, {"formula": "Ti4Co4Si7", "space_group": "I4/mmm", "share_of_atoms": 0.125, "formation_energy_eV_per_atom": -0.704, "structure_is_from": "the Materials Project"}, {"formula": "TiCoSi", "space_group": "Pnma", "share_of_atoms": 0.05, "formation_energy_eV_per_atom": -0.762, "structure_is_from": "the Materials Project"}], "energy_above_that_mixture_meV_per_atom": 23}, "structure": {"cell": {"a": 3.834, "b": 9.699, "c": 12.536}, "sites": [["Hf", "8f", 0, 0.0771, 0.1179], ["Ti", "4c", 0, 0.3681, 0.25], ["Co", "8f", 0, 0.2185, 0.581], ["Si", "4c", 0, 0.6745, 0.25], ["Si", "8f", 0, 0.389, 0.0454]], "relaxed_in": "r²SCAN", "before_relaxation": {"source": "a calculated one, made by putting other elements into a structure from the Materials Project or the Crystallography Open Database and relaxing it with the learned potential PET-OMat", "space_group": "Cmcm", "cell": {"a": 3.858, "b": 9.757, "c": 12.498}, "sites": [["Hf", "8f", 0, 0.0778, 0.1186], ["Ti", "4c", 0, 0.3674, 0.25], ["Co", "8f", 0, 0.2185, 0.5798], ["Si", "4c", 0, 0.6756, 0.25], ["Si", "8f", 0, 0.3906, 0.0464]]}}, "notes_on_the_results": {"notes": ["The formation energy is relative to hcp Hf, ω-Ti (lower in r²SCAN than its usual form), ferromagnetic fcc Co (lower in r²SCAN than its usual form) and diamond Si.", "The magnetic order is undecided, since the lowest states are too close to rank with confidence."]}, "run_times": {"relaxation_and_ground_state": ["The learned potential PET-OMat, first guess at the structure, which DFT may not use (16 atoms): 12 s on 4 vCPUs (Intel Xeon).", "r²SCAN single point, 7 runs: from 22 s (16 atoms, 40 k-points, spin-polarised) to 6.3 min (32 atoms, 240 k-points, spin-polarised) on 4 vCPUs, summing to 13 min.", "r²SCAN single point, 5 runs (spin-polarised, light settings): from 12 s (16 atoms, 180 k-points) to 62 s (32 atoms, 90 k-points) on 16 vCPUs, summing to 3.1 min.", "r²SCAN relaxation, 2 runs (spin-polarised, 6 steps): 32 s (16 atoms, 160 k-points) and 57 s (32 atoms, 84 k-points) on 16 vCPUs.", "r²SCAN single point, 4 runs (spin-polarised, light settings): from 3.1 min (32 atoms, 90 k-points) to 11 min (16 atoms, 180 k-points) on 4 vCPUs, summing to 24 min.", "r²SCAN single point, 2 runs (32 atoms, 90 k-points, spin-polarised, light settings): 9 to 12 s each on one H100 GPU.", "r²SCAN single point (32 atoms, 90 k-points, spin-polarised, light settings): 3.8 min on 16 vCPUs (AMD EPYC).", "r²SCAN single point with band energies (32 atoms, 240 k-points, bands at 117 k-points, spin-polarised): 3.3 min on 16 vCPUs (Intel Xeon).", "r²SCAN single point with density of states (32 atoms, 48 k-points, 384-point k-mesh for the density of states, spin-polarised): 76 s on 16 vCPUs (AMD EPYC).", "r²SCAN+SOC single point with density of states (32 atoms, 48 k-points, 384-point k-mesh for the density of states): 26 min on 16 vCPUs (AMD EPYC).", "Together these used 13 vCPU-hours and 21 s of an H100."]}}